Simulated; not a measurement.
{"material": "P6₃/mmc Ru(10-10) on Fm-3m PaAs(100)", "family": "joints between two conductors", "design": {"substrate": "PaAs", "film": "Ru", "fit": 1}, "method": "One abrupt interface between two stoichiometric slabs in vacuum, at 0 K, with the film strained to the substrate. Indices are on the axes of each space group's standard setting. Each crystal was relaxed beforehand in r²SCAN+rVV10 in VASP. The learned potential PET-MAD ranked its faces and endings, and with D3 chose the arrangement, and but for magnetic metals and some other magnets set the film's thinning and inner displacements and each slab's far face, which DFT holds as they are. r²SCAN+rVV10 in our DFT code (PAW, 480 eV, dipole correction) relaxed up to 6 Å on each side of the interface, and the same atoms of each slab alone, for up to three pairs of endings. The values are those of the pair with the highest work of separation less the cost of its two cuts, which is the potential's less what the bare slabs gain in DFT.", "check_against_measurements": {"summary": "The works were compared with published values for 30 pairs. The 6 pairs of solid elements, whose values rest on estimated surface energies, were 0.27 J/m² off (root mean square), but the 24 of a metal on a carbide, nitride or boride, mostly measured as liquid drops and then raised by 28% (the median by which the solid metals' calculated surface energies exceed their liquids' measured surface tensions), were 1.3 J/m² too high on average, and their differences hardly beat predicting none (1.15 against 1.26 J/m²). The work functions of 41 faces, nearly all of elements, were 0.31 eV off, and 0.11 eV too low on average. Works between other compounds, and the distance, are unchecked. About a fifth of the library was added after this comparison: most of its magnets, ordered alloys and semimetals, every crystal of over 24 atoms, and those with Pr, Nd or a noble gas.", "properties": {"work of separation": {"bar": "missed, with an error in a change of 1.18 J/m², against a bar of 0.45 and 1.44 for predicting no change", "least_change_taken_as_resolved": "1.45 J/m²"}, "contact potential": {"bar": "missed, with an error in a change of 0.41 eV, against a bar of 0.30 and 0.82 for predicting no change", "least_change_taken_as_resolved": "0.45 eV"}}}, "warnings": ["Nothing tests how far the two crystals would react in time, or whether this interface could be grown. Other faces, endings or oxygen contents can give very different values."], "substrate": {"formula": "PaAs", "space_group": "Fm-3m", "lattice_lengths_A": [5.767, 5.767, 5.767], "face": "(100)", "cells_in_the_ending": 1, "outer_planes_before_relaxing": "PaAs, PaAs at 2.9 Å", "on_the_relaxed_bare_face": "each element's outermost atom lies at a depth of 0.0 Å for As and 0.4 Å for Pa", "bare_work_function_eV": 3.31}, "film": {"formula": "Ru", "space_group": "P6_3/mmc", "lattice_lengths_A": [2.699, 2.699, 4.267], "face": "(10-10)", "cells_in_the_ending": 1, "outer_planes_before_relaxing": "Ru, Ru at 0.8 Å, Ru at 2.3 Å", "note": "The lattice lengths are the unstrained crystal's, and the bare levels the strained film's.", "bare_work_function_eV": 4.82}, "fit": "3 cells of Ru(10-10) on 2 of PaAs(100), with [0001] along [011], in 33.3 Å² and 46 atoms; the film is strained by +0.7% and −4.4% in the plane and +1.4% along its normal", "values": {"work_of_separation_J_per_m2": 4.44, "shortest_distance_across_A": 2.39, "contact_potential_eV": 1.51}, "standard_errors": {}, "definitions": {"work_of_separation_J_per_m2": "The energy to part the interface into two relaxed slabs, with the film still strained.", "shortest_distance_across_A": "The shortest distance between an atom of the substrate and one of the film.", "contact_potential_eV": "The film's work function less the substrate's, on the bare faces that join."}, "search": ["the learned potential PET-MAD, with D3's dispersion, relaxed 32 placings, and has a work of separation of 4.54 J/m² for this one", "PaAs ends, before relaxing and in one cell of its face, in PaAs, PaAs at 2.9 Å", "Ru ends, before relaxing and in one cell of its face, in Ru, Ru at 0.8 Å, Ru at 2.3 Å"], "other_endings": [], "bonding": "shortest distance across 2.39 Å (Ru–As, the film's atom first); contacts within 1.17 times their covalent radii and 0.7 Å of both atoms' shortest: Ru–As 9.0 per nm² at 2.39–2.55 Å, Ru–Pa 24.1 per nm² at 2.77–3.44 Å", "structure": {"cell_A": [[4.078, 0.0, 0.0], [0.0, 8.156, 0.0], [0.0, 0.0, 34.56]], "symbols": "Pa As Pa As Pa As Pa As Pa As Pa As Pa As Pa As Ru Ru Ru Ru Ru Ru Ru Ru Ru Ru Ru Ru Ru Ru Ru Ru Ru Ru Ru Ru Ru Ru Ru Ru Ru Ru Ru Ru Ru Ru", "substrate_atoms": 16, "positions_from_the_learned_potential_A": [[2.05, 2.02, 7.12], [0.0, 8.13, 6.75], [0.01, 8.16, 9.75], [2.05, 2.04, 9.86], [2.05, 2.06, 12.59], [0.01, 0.01, 12.74], [0.04, 8.06, 15.77], [2.07, 1.89, 15.24], [2.05, 6.09, 7.12], [0.0, 4.05, 6.75], [0.01, 4.08, 9.75], [2.05, 6.12, 9.86], [2.05, 6.13, 12.71], [0.01, 4.09, 12.75], [0.03, 3.89, 15.77], [2.07, 5.98, 15.52], [0.05, 5.98, 27.81], [2.09, 4.62, 27.1], [0.05, 4.62, 25.56], [2.09, 3.26, 24.77], [0.05, 5.98, 23.19], [2.09, 4.62, 22.39], [0.05, 4.62, 20.82], [2.09, 3.25, 20.05], [0.05, 5.98, 18.49], [2.09, 4.62, 17.63], [0.05, 0.54, 27.81], [2.09, 7.34, 27.1], [0.05, 7.34, 25.56], [2.09, 5.98, 24.77], [0.05, 0.54, 23.19], [2.09, 7.34, 22.39], [0.05, 7.34, 20.81], [2.09, 5.98, 20.05], [0.05, 0.55, 18.51], [2.08, 7.34, 17.64], [0.05, 3.26, 27.81], [2.09, 1.9, 27.1], [0.05, 1.9, 25.56], [2.09, 0.54, 24.77], [0.05, 3.26, 23.19], [2.09, 1.9, 22.42], [0.05, 1.9, 20.87], [2.09, 0.55, 20.05], [0.05, 3.25, 18.51], [2.09, 1.9, 17.62]], "relaxed_positions_A": [[2.05, 2.02, 7.12], [0.0, 8.13, 6.75], [0.01, 8.16, 9.75], [2.05, 2.04, 9.86], [2.06, 2.02, 12.61], [0.02, -0.03, 12.76], [0.03, 8.18, 15.89], [2.06, 1.99, 15.28], [2.05, 6.09, 7.12], [0.0, 4.05, 6.75], [0.01, 4.08, 9.75], [2.05, 6.12, 9.86], [2.06, 6.1, 12.7], [0.02, 4.07, 12.76], [0.03, 3.96, 15.88], [2.06, 6.07, 15.55], [0.03, 6.05, 27.92], [2.07, 4.69, 27.2], [0.03, 4.69, 25.66], [2.07, 3.33, 24.88], [0.04, 6.05, 23.29], [2.07, 4.69, 22.48], [0.03, 4.69, 20.91], [2.07, 3.33, 20.12], [0.03, 6.05, 18.59], [2.07, 4.7, 17.7], [0.03, 0.61, 27.92], [2.07, 7.4, 27.2], [0.03, 7.41, 25.66], [2.07, 6.05, 24.88], [0.04, 0.61, 23.29], [2.07, 7.41, 22.48], [0.03, 7.41, 20.91], [2.07, 6.05, 20.15], [0.03, 0.61, 18.6], [2.07, 7.4, 17.7], [0.03, 3.33, 27.92], [2.07, 1.97, 27.2], [0.03, 1.97, 25.66], [2.07, 0.61, 24.88], [0.04, 3.33, 23.29], [2.07, 1.97, 22.5], [0.03, 1.97, 20.93], [2.07, 0.61, 20.12], [0.03, 3.33, 18.59], [2.08, 1.97, 17.67]], "largest_force_eV_per_A": 0.016}, "run_times": ["structure search with the learned potential PET-MAD and D3 (46 atoms): 60 s on 16 vCPUs (Intel Xeon).", "r²SCAN+rVV10 relaxation of a slab in our DFT code, 2 runs (16 to 46 atoms): 128 to 308 s each on 16 vCPUs (AMD EPYC).", "r²SCAN+rVV10 single point of a slab in our DFT code, 2 runs (16 to 46 atoms): 42 to 134 s each on 16 vCPUs (AMD EPYC).", "r²SCAN+rVV10 relaxation of a slab in our DFT code (30 atoms): 63 s on 16 vCPUs (Intel Xeon).", "r²SCAN+rVV10 single point of a slab in our DFT code (30 atoms): 13 s on 16 vCPUs (AMD EPYC)."]}